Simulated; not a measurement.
{"title": "HF breaking the last Si–N back bond of (*N)SiF₃, on β-Si₃N₄(10-10) with 4.5 NH₂ and 4.5 NH per nm² (after 2 HF)", "sort": "cleavage of the last back bond", "process": "chemical etching, by neutral molecules or atoms in a vacuum, with no ions, light or solvent", "equation": "(*N)SiF₃ + HF(g) → *NH + SiF₄(g)", "notation": "A star marks an atom that is bound to the rest of the solid, a dot a dangling bond, and (g) one molecule or atom in the gas.", "surface": "β-Si₃N₄(10-10) with 4.5 NH₂ and 4.5 NH per nm². On the reacting Si atom, F took the place of NH₂. The surface had already been through (*N)₃SiF + HF(g) → (*N)₂SiF₂ + *NH. Then came (*N)₂SiF₂ + HF(g) → (*N)SiF₃ + *NH. Each earlier step gave the lowest such product that a search found, whatever its barrier. The reacting atom also has a dative bond to *NH₂, which the step's equation leaves out.", "molecules": ["HF, hydrogen fluoride"], "series": [{"series": "A molecule breaks one of a surface atom's bonds (the proton's relay: none; the surface: β-Si₃N₄(10-10) with 4.5 NH₂ and 4.5 NH per nm²; the site: 1; the bond: to *N (a back bond); the atom's end groups: F₃; the atom's bonds to the solid: 1; the earlier steps: 2 × HF)", "what_changes": "the etchant", "here": "HF"}, {"series": "A molecule breaks one of a surface atom's bonds (the etchant: HF; the surface: β-Si₃N₄(10-10) with 4.5 NH₂ and 4.5 NH per nm²; the site: 1; the bond: to *N (a back bond); the atom's end groups: F₃; the atom's bonds to the solid: 1; the earlier steps: 2 × HF)", "what_changes": "the proton's relay", "here": "none"}, {"series": "A molecule breaks one of a surface atom's bonds (the etchant: HF; the proton's relay: none; the atom's end groups: F₃; the atom's bonds to the solid: 1; the earlier steps: 2 × HF; the kind of bond: one to the solid)", "what_changes": "the surface and its site", "here": "β-Si₃N₄(10-10) with 4.5 NH₂ and 4.5 NH per nm²; site 1; (*N)SiF₃; bond to *N (a back bond)"}, {"series": "A molecule breaks one of a surface atom's bonds (the etchant: HF; the proton's relay: none; the surface: β-Si₃N₄(10-10) with 4.5 NH₂ and 4.5 NH per nm²; the site: 1; the atom's end groups at first: F; the kind of bond: one to the solid; the earlier steps' gas: HF)", "what_changes": "the number of earlier steps on that atom", "here": "2, (*N)SiF₃, bond to *N (a back bond)"}], "method": {"slab": "The slab was cut from the bulk crystal, with six planes of Si. Its lowest layers are held at the bulk's places, and their cut bonds are capped with H. Its top was annealed with the learned potential PET-MAD-S 1.6, and r²SCAN+rVV10 then chose among several forms. For this record DFT relaxed all but the 48 held atoms of the slab's 122 (Si₃₆N₅₃H₃₀F₃), in a periodic cell of 11.56 by 11.56 Å at 98° (1.32 nm²) that is 25 Å high. The cell's sides and the held atoms' places were set beforehand, with our DFT code, another plane-wave PAW code.", "dft": "Plane-wave PAW DFT in VASP 6.6.1, with a cutoff of 500 eV, the Γ point alone, Gaussian smearing of 0.01 eV and a dipole correction. Each gas is one molecule in a box, at the same cutoff. The PAW datasets are VASP's F_GW_new, H_GW, N_GW_new and Si, whose projectors are applied in real space on slabs. Structures were converged on r²SCAN+rVV10's own forces, to 0.03 eV/Å unless a doubt says otherwise, by our optimiser, in which a learned potential only chooses the next point. Each energy is then a single point from a fresh start, with its total moment held at a whole number. Where a closed shell on a slab had orbitals that polarise easily, or a narrow gap, a start with opposed moments was tried too, and a triplet if that won, if the gap was narrow or, in r²SCAN+rVV10, if one atom had filled and empty levels close together. A molecule with a small gap was tried at other total moments. Other methods began from r²SCAN+rVV10's moments, and on a slab kept an open shell's total. The lowest state is given, and that search can miss a lower one. The values in HSE06-D3(BJ), rev-vdW-DF2 and RPBE are such single points on r²SCAN+rVV10's structures, and not those methods' own minima or saddles. RPBE has no dispersion term, so can put a state that dispersion binds, as it does a large adsorbed molecule, far too high. Short launches in RPBE start each run, seed its spins, and print the charges of r²SCAN+rVV10's orbitals, which they then hold still. Their energies and forces, of which VASP can warn, aren't used. HSE06's exact exchange is on VASP's coarser grid (PRECFOCK = Fast), which by an estimate puts about 1% of such cases off by 0.02 to 0.05 eV, or over 10% of a small value.", "search": "Paths were searched with the potential PET-MAD (PET-MAD-S 1.6, learned from r²SCAN without spin), with D3(BJ) added. From 1 choice of reacting atoms it relaxed 157 poses with the bonds half made, tried to climb from 7 of them to saddles, and drove the bonds from 42 other starts, and found 2 paths, repeats included. 2 of the lowest paths were then tried in DFT. The record gives one that runs downhill from the gas if there is one, and otherwise the lowest, preferring those without side reactions. Each saddle has a negative curvature in DFT, and was followed down on both sides. A lower path, or another reaction altogether, may exist. Any barrier between the gas and the path's start wasn't searched for in DFT. Beside those counts, a second search from 27 new starts, with another learned potential, offered DFT one further path. The lowest product was also sought by a second search, from new starts. Adsorbed forms were then sought again, by 226 relaxations on PET-MAD, this time also keeping those in which a proton passes to a base. Some began on the nearby NH₂ groups, which was only tried for hydrogen halides. DFT relaxed 1 of the new forms, which gave the adsorbed complex.", "clusters": "A value “on a cluster” is the slab's in HSE06-D3(BJ), plus the named method's less HSE06-D3(BJ)'s on H10F4N4Si3, which is cut from each structure around the reacting atoms, with H on its 7 cut bonds. A gas is its own cluster. Those runs are PySCF's, all-electron and scalar-relativistic (X2C), with density fitting and no counterpoise correction. The functionals are in x2c-TZVPPall with added diffuse functions, and the VV10 and rVV10 terms are evaluated on densities that were converged without them. CCSD(T) is on restricted Hartree–Fock orbitals in x2c-TZVPPall, with a frozen core, and without the empty natural orbitals that MP2 and HSE06 hardly fill. MP2 adds those orbitals and the step to x2c-QZVPPall with diffuse functions, without extrapolating. Whatever the cluster leaves out, such as most of a molecule's binding by dispersion, stays the hybrid's. As a test of the cut, the change from r²SCAN+rVV10 to HSE06-D3(BJ) in the barrier differs by 0.04 eV between cluster and slab, or 4% of that value. In six steps of deposition, ωB97M-V's values on a cluster lay a mean 0.07 eV (6%) from its values on the whole slab in our DFT code, mostly binding more, and 0.19 eV (25%) for one adsorption.", "zero_point_terms": "They are harmonic, from the vibrations of 12 atoms at and around the reacting bonds, with all the others held. DFT's are from central differences of 0.03 Å, which soften the turning of an X–H, so that a free H₂'s or HF's reads up to about 200i cm⁻¹. "}, "known_errors": ["Where 17 saddles from the same search were set against experiments, mostly for small molecules on silicon and metals, r²SCAN+rVV10's energy from the gas was off by 0.38 eV on average (70% of their mean size), and too low in 16. Against seven measured activation energies of eliminations from silanes, halodisilanes and germanes in the gas, r²SCAN+rVV10 with zero-point terms was off by 0.18 eV on average (8%), and missed our mark on the changes between like reactions (0.28 eV off, or about 100% of their mean size). On those molecules ωB97M-V (7%) and CCSD(T) (5%) met our marks. The highest step of one atom's removal didn't predict the measured activation energies of eight whole etches of Si and SiO₂, and missed our mark. Three of those, all by halogens or their atoms, had a stage for which no path to a stable product was found, and the other five were off by 0.8 eV on average (about 80%). These checks, and any counts of repeated searches, are from calculations in our DFT code, another code. The quickest 26 of 28 steps that were searched afresh in both codes had the same sort of outcome, though in one a search found only a part of the path. Their r²SCAN+rVV10 barriers and other energies differed by a mean 0.018 eV (under 2%), and by at most 0.05 eV but for two reaction energies (0.13 and 0.28 eV), whose searches probably found different products. The other 2 weren't compared.", "In a random 44 steps with a whole barrier, a harder search from another seed moved that by a mean 0.04 eV (3%), and lowered no highest saddle by over 0.05 eV, but in two it found only a barrier 0.3 or 0.5 eV (5 or 48%) higher. Of eight with a partial or stray path, it lowered one by 1.05 eV (75% of those barriers' mean). Of 11 with no barrier, it gave a saddle in one. ", "Energies are electronic ones, extrapolated to no smearing, with no zero-point, thermal or entropy terms and no spin–orbit coupling. They hold for this slab and coverage, and the slab's size wasn't varied for this case.", "A lower adsorbed form may still lie nearby. ", "A surface that earlier steps prepared may not be in its lowest form. "], "reacting_bonds": {"mechanism_searched": "The reacting Si atom gains F, and the N atom from which it parts gains H.", "site_and_mechanism": "directly", "bonds_to_form": ["Si79–F123", "N69–H124"], "bonds_to_break": ["F123–H124", "Si79–N69"], "bonds_free_to_break_or_stay": ["Si79–N104"]}, "outcome": "One saddle was found on the path.", "values": [{"quantity": "barrier", "definition": "The energy of the saddle less that of the adsorbed complex. The path itself starts 0.08 eV above the latter, and no barrier between those two was calculated.", "eV": {"r²SCAN+rVV10": 1.1, "CCSD(T) on a cluster": 1.27, "HSE06-D3(BJ)": 1.21, "rev-vdW-DF2": 1.13, "RPBE": 1.31, "ωB97M-V on a cluster": 1.19}, "agreement": "The slab's 3 methods with dispersion span 0.11 eV, or 10% of r²SCAN+rVV10's value.", "zero_point_term_to_add_eV": {"r²SCAN+rVV10": -0.04}}, {"quantity": "saddle's energy from the gas", "definition": "The energy of the saddle less that of the reactants apart. It's negative where the saddle lies below the gas's level.", "eV": {"r²SCAN+rVV10": 0.27, "CCSD(T) on a cluster": 0.51, "HSE06-D3(BJ)": 0.45, "rev-vdW-DF2": 0.33, "RPBE": 0.83, "ωB97M-V on a cluster": 0.42}, "agreement": "The slab's 3 methods with dispersion agree on the sign, and span 0.18 eV, or 67% of r²SCAN+rVV10's value. RPBE, without dispersion, has the same sign as r²SCAN+rVV10.", "zero_point_term_to_add_eV": {"r²SCAN+rVV10": 0.03}}, {"quantity": "reverse barrier", "definition": "The energy of the saddle less that of the path's end.", "eV": {"r²SCAN+rVV10": 1.73, "CCSD(T) on a cluster": 1.86, "HSE06-D3(BJ)": 1.75, "rev-vdW-DF2": 1.66, "RPBE": 1.97, "ωB97M-V on a cluster": 1.8}, "agreement": "The slab's 3 methods with dispersion span 0.09 eV, or 5% of r²SCAN+rVV10's value.", "zero_point_term_to_add_eV": {"r²SCAN+rVV10": -0.1}}, {"quantity": "adsorption energy", "definition": "The energy of the adsorbed complex less that of the reactants apart. It's negative where the gas binds, before it reacts. Only places near the reacting sites were searched.", "eV": {"r²SCAN+rVV10": -0.84, "CCSD(T) on a cluster": -0.75, "HSE06-D3(BJ)": -0.75, "rev-vdW-DF2": -0.8, "RPBE": -0.48, "ωB97M-V on a cluster": -0.77}, "agreement": "The slab's 3 methods with dispersion agree on the sign, and span 0.09 eV, or 11% of r²SCAN+rVV10's value. RPBE, without dispersion, has the same sign as r²SCAN+rVV10.", "zero_point_term_to_add_eV": {"r²SCAN+rVV10": 0.07}}, {"quantity": "reaction energy", "definition": "The energy of the products apart less that of the reactants apart. It's negative where the step releases energy. The surface after was relaxed from this path's end, and may not be in its lowest form.", "eV": {"r²SCAN+rVV10": -0.4, "CCSD(T) on a cluster": -0.44, "HSE06-D3(BJ)": -0.24, "rev-vdW-DF2": -0.38, "RPBE": -1.07, "ωB97M-V on a cluster": -0.31}, "agreement": "The slab's 3 methods with dispersion agree on the sign, and span 0.16 eV, or 40% of r²SCAN+rVV10's value. RPBE, without dispersion, has the same sign as r²SCAN+rVV10.", "zero_point_term_to_add_eV": {"r²SCAN+rVV10": 0.04}}, {"quantity": "reaction energy before anything leaves", "definition": "The energy of the path's end less that of the reactants apart.", "eV": {"r²SCAN+rVV10": -1.47, "CCSD(T) on a cluster": -1.35, "HSE06-D3(BJ)": -1.3, "rev-vdW-DF2": -1.33, "RPBE": -1.14, "ωB97M-V on a cluster": -1.38}, "agreement": "The slab's 3 methods with dispersion agree on the sign, and span 0.17 eV, or 12% of r²SCAN+rVV10's value. RPBE, without dispersion, has the same sign as r²SCAN+rVV10.", "zero_point_term_to_add_eV": {"r²SCAN+rVV10": 0.13}}, {"quantity": "desorption energy of what leaves", "definition": "The energy of the products apart less that of the path's end. It includes the surface's relaxation afterwards, and no barrier to it was searched for.", "eV": {"r²SCAN+rVV10": 1.07, "CCSD(T) on a cluster": 0.91, "HSE06-D3(BJ)": 1.06, "rev-vdW-DF2": 0.96, "RPBE": 0.07, "ωB97M-V on a cluster": 1.07}, "agreement": "The slab's 3 methods with dispersion agree on the sign, and span 0.11 eV, or 10% of r²SCAN+rVV10's value. RPBE, without dispersion, has the same sign as r²SCAN+rVV10.", "zero_point_term_to_add_eV": {"r²SCAN+rVV10": -0.08}}], "rate_constants": {"about": "log₁₀ of rates in s⁻¹ over one saddle at one site, by harmonic transition-state theory. Each takes its method's energies, and r²SCAN+rVV10's quantum vibrations of the atoms that the zero-point terms cover, with those under 50 cm⁻¹ raised to that. The spread is that of the methods with dispersion. It isn't the whole error, since tunnelling, other paths, anharmonic motion and the other atoms' entropy are left out. None is given where a barrier is too low for the theory, or from a molecule that the method binds by under 3kT. They haven't been checked against measurements, and aren't rates of growth or etching.", "tables": [{"of": "From the gas over the saddle. It's for a free site and an ideal gas at 1 Torr, and holds while adsorbed molecules mostly desorb again. None is given where they would mostly fill the site.", "rates": [{"celsius": 250, "log10_per_second": {"r²SCAN+rVV10": -0.5, "CCSD(T) on a cluster": -2.9, "HSE06-D3(BJ)": -2.3, "rev-vdW-DF2": -1.1, "RPBE": -5.9, "ωB97M-V on a cluster": -2.0}, "spread_in_decades": 2.4}, {"celsius": 600, "log10_per_second": {"r²SCAN+rVV10": 0.6, "CCSD(T) on a cluster": -0.9, "HSE06-D3(BJ)": -0.5, "rev-vdW-DF2": 0.2, "RPBE": -2.7, "ωB97M-V on a cluster": -0.3}, "spread_in_decades": 1.5}]}, {"of": "From the adsorbed complex over the saddle. The molecule can desorb instead, so this doesn't rank gases by how readily they react.", "rates": [{"celsius": 25, "log10_per_second": {"r²SCAN+rVV10": -5.7, "CCSD(T) on a cluster": -8.5, "HSE06-D3(BJ)": -7.5, "rev-vdW-DF2": -6.2, "RPBE": -9.2, "ωB97M-V on a cluster": -7.2}, "spread_in_decades": 2.8}, {"celsius": 250, "log10_per_second": {"r²SCAN+rVV10": 2.0, "CCSD(T) on a cluster": 0.5, "HSE06-D3(BJ)": 1.0, "rev-vdW-DF2": 1.8, "RPBE": 0.0, "ωB97M-V on a cluster": 1.2}, "spread_in_decades": 1.5}, {"celsius": 600, "log10_per_second": {"r²SCAN+rVV10": 6.2, "CCSD(T) on a cluster": 5.3, "HSE06-D3(BJ)": 5.6, "rev-vdW-DF2": 6.0, "RPBE": 5.0, "ωB97M-V on a cluster": 5.7}, "spread_in_decades": 0.9}]}, {"of": "Backwards from the path's end over the saddle. The molecule can desorb instead, so this doesn't rank gases by how readily they react.", "rates": [{"celsius": 25, "log10_per_second": {"r²SCAN+rVV10": -15.7, "CCSD(T) on a cluster": -17.9, "HSE06-D3(BJ)": -16.0, "rev-vdW-DF2": -14.6, "RPBE": null, "ωB97M-V on a cluster": -16.9}, "spread_in_decades": 3.3}, {"celsius": 250, "log10_per_second": {"r²SCAN+rVV10": -3.8, "CCSD(T) on a cluster": -5.0, "HSE06-D3(BJ)": -4.0, "rev-vdW-DF2": -3.1, "RPBE": null, "ωB97M-V on a cluster": -4.5}, "spread_in_decades": 1.9}, {"celsius": 600, "log10_per_second": {"r²SCAN+rVV10": 2.6, "CCSD(T) on a cluster": 1.8, "HSE06-D3(BJ)": 2.5, "rev-vdW-DF2": 3.0, "RPBE": null, "ωB97M-V on a cluster": 2.2}, "spread_in_decades": 1.2}]}]}, "notes": ["A separate search over sites and conformers found no product of this equation alone that lies more than 0.05 eV below this path's."], "states": {"about": "All of these are r²SCAN+rVV10's, unless a key names another method. An atom's number is its place in the cell, and a bonded neighbour is any atom within about 1.3 times the sum of the covalent radii, which at a saddle can be a mere contact. Energies count from the surface before the step, with any arriving gas far away. An imaginary wavenumber is from DFT's curvature along a direction that the optimiser's model gave, so its size is roughly a lower limit. Stiff vibrations are the harmonic ones above 1300 cm⁻¹, of the atoms around the reacting bonds alone. A slab's gap and edges are those of the whole thin slab at its k-points, surface states and underside included, so they aren't the material's own. Where a molecule has no bound empty level, its LUMO is a state of its box. The dipole is the whole cell's, and is positive where its positive end is on top. Bader's charges are from VASP's smooth valence density, in basins that critic2 found, and in tests lay up to 0.23 e from those of our DFT code (about 6% of Si's, and 10% of H's). ", "in_order": [{"state": "the surface before the step", "is": "a minimum", "lengths_Å": {"Si79–N69": 1.77, "Si79–N104": 1.95}, "stiff_vibrations_per_cm": [1592, 3389, 3521], "bonded_neighbours_Å": {"N69": "Si81 1.71, Si51 1.76, Si79 1.77", "Si79": "F118 1.61, F119 1.62, F121 1.65, N69 1.77, N104 1.95", "N104": "H114 1.02, H111 1.02, Si81 1.80, Si79 1.95"}, "bader_charges_e": {"N69": -2.29, "Si79": 3.23, "N104": -1.74}, "gap_eV": {"r²SCAN+rVV10": 4.09, "HSE06-D3(BJ)": 4.7}, "band_edges_from_the_vacuum_eV": {"r²SCAN+rVV10": {"highest_filled": -4.98, "lowest_empty": -0.89}, "HSE06-D3(BJ)": {"highest_filled": -5.64, "lowest_empty": -0.94}}, "dipole_e_Å": 0.46, "angles_deg": {"Si79–N104–Si81": 89}}, {"state": "the arriving gas", "is": "a molecule of HF", "lengths_Å": {"F123–H124": 0.92}, "stiff_vibrations_per_cm": [4055], "bonded_neighbours_Å": {"F123": "H124 0.92", "H124": "F123 0.92"}, "bader_charges_e": {"F123": -0.77, "H124": 0.77}, "homo_lumo_gap_eV": {"r²SCAN+rVV10": 9.72, "HSE06-D3(BJ)": 10.73}}, {"state": "the adsorbed complex", "is": "a minimum off the path, the lowest that was found with the gas whole, which may lie at another site", "energy_eV": -0.84, "lengths_Å": {"F123–H124": 1.02, "H124–N103": 1.48, "F123–H110": 2.06}, "stiff_vibrations_per_cm": [1591, 2220, 3400, 3522], "bonded_neighbours_Å": {"N103": "H112 1.01, H113 1.02, Si80 1.77", "H110": "N105 1.02", "F123": "H124 1.02", "H124": "F123 1.02"}, "bader_charges_e": {"N103": -1.59, "H110": 0.5, "F123": -0.82, "H124": 0.71, "sum over the atoms from the gas": -0.12}, "gap_eV": {"r²SCAN+rVV10": 4.06, "HSE06-D3(BJ)": 4.68}, "dipole_e_Å": 0.4}, {"state": "the path's start", "is": "a minimum", "energy_eV": -0.76, "lengths_Å": {"Si79–F123": 3.78, "N69–H124": 3.57, "F123–H124": 0.99, "Si79–N69": 1.77, "Si79–N104": 1.94}, "stiff_vibrations_per_cm": [1596, 2691, 3388, 3458], "bonded_neighbours_Å": {"N69": "Si81 1.72, Si51 1.76, Si79 1.77", "Si79": "F119 1.61, F118 1.61, F121 1.66, N69 1.77, N104 1.94", "N104": "H111 1.02, H114 1.02, Si81 1.79, Si79 1.94", "F123": "H124 0.99", "H124": "F123 0.99"}, "bader_charges_e": {"N69": -2.29, "Si79": 3.23, "N104": -1.76, "F123": -0.81, "H124": 0.72, "sum over the atoms from the gas": -0.09}, "gap_eV": {"r²SCAN+rVV10": 4.14, "HSE06-D3(BJ)": 4.79}, "dipole_e_Å": 0.27}, {"state": "the saddle", "is": "a saddle", "energy_eV": 0.27, "lengths_Å": {"Si79–F123": 2.05, "N69–H124": 1.62, "F123–H124": 1.02, "Si79–N69": 2.0, "Si79–N104": 1.9}, "angles_deg": {"H124–F123–Si79": 81, "N69–Si79–F123": 74, "N104–Si79–F123": 81, "F123–H124–N69": 133, "Si79–N69–H124": 72}, "imaginary_wavenumber_per_cm": 443, "stiff_vibrations_per_cm": [1595, 2386, 3231, 3512], "bonded_neighbours_Å": {"N69": "Si81 1.71, Si51 1.78, Si79 2.00", "Si79": "F119 1.62, F118 1.62, F121 1.64, F123 2.05, N104 1.90, N69 2.00", "N104": "H114 1.02, H111 1.03, Si81 1.80, Si79 1.90", "F123": "H124 1.02, Si79 2.05", "H124": "F123 1.02"}, "bader_charges_e": {"N69": -2.22, "Si79": 3.24, "N104": -1.74, "F123": -0.82, "H124": 0.71}, "gap_eV": {"r²SCAN+rVV10": 4.14, "HSE06-D3(BJ)": 4.77}, "dipole_e_Å": 0.24}, {"state": "the path's end", "is": "a minimum", "energy_eV": -1.47, "lengths_Å": {"Si79–F123": 1.66, "N69–H124": 1.01, "F123–H124": 2.14, "Si79–N69": 2.97, "Si79–N104": 1.89}, "stiff_vibrations_per_cm": [1583, 3073, 3481, 3515], "bonded_neighbours_Å": {"N69": "H124 1.01, Si81 1.69, Si51 1.73", "Si79": "F119 1.59, F121 1.63, F118 1.65, F123 1.66, N104 1.89", "N104": "H114 1.02, H111 1.04, Si81 1.83, Si79 1.89", "F123": "Si79 1.66", "H124": "N69 1.01"}, "bader_charges_e": {"N69": -2.01, "Si79": 3.27, "N104": -1.76, "F123": -0.86, "H124": 0.47}, "gap_eV": {"r²SCAN+rVV10": 4.22, "HSE06-D3(BJ)": 4.86}, "dipole_e_Å": 0.14}, {"state": "the surface after the step", "is": "a minimum", "lengths_Å": {"N69–H124": 1.02}, "stiff_vibrations_per_cm": [1554, 3464, 3474, 3554], "bonded_neighbours_Å": {"N69": "H124 1.02, Si81 1.72, Si51 1.73", "N104": "H111 1.01, H114 1.02, Si81 1.73", "H124": "N69 1.02"}, "bader_charges_e": {"N69": -1.95, "N104": -1.66, "H124": 0.42}, "gap_eV": {"r²SCAN+rVV10": 4.04, "HSE06-D3(BJ)": 4.59}, "band_edges_from_the_vacuum_eV": {"r²SCAN+rVV10": {"highest_filled": -4.8, "lowest_empty": -0.76}, "HSE06-D3(BJ)": {"highest_filled": -5.46, "lowest_empty": -0.87}}, "dipole_e_Å": 0.68}, {"state": "the leaving gas", "is": "a molecule of SiF₄", "lengths_Å": {"Si79–F123": 1.56}, "bonded_neighbours_Å": {"Si79": "F121 1.56, F119 1.56, F118 1.56, F123 1.56", "F123": "Si79 1.56"}, "bader_charges_e": {"Si79": 3.3, "F123": -0.82}, "homo_lumo_gap_eV": {"r²SCAN+rVV10": 10.5, "HSE06-D3(BJ)": 11.51}}]}, "structures": {"about": "Positions in Å of the reacting groups and the atoms that hold them, with the vacuum along +z. The minima and saddles are r²SCAN+rVV10's. The slab is periodic in its plane, so two bonded atoms may be printed a cell apart.", "the path's start": "Si51 1.72 11.86 11.36; N69 0.83 11.04 12.65; Si79 1.15 11.03 14.39; Si81 -0.88 11.14 12.75; N104 -0.77 10.80 14.51; H111 -1.34 11.43 15.07; H114 -1.01 9.83 14.74; F118 1.00 12.42 15.19; F119 1.31 9.63 15.18; F121 2.81 11.17 14.34; F123 -0.65 7.71 14.62; H124 -0.19 7.81 13.75", "the saddle": "Si51 1.70 11.83 11.39; N69 0.82 11.00 12.69; Si79 1.02 11.34 14.65; Si81 -0.88 11.15 12.74; N104 -0.84 10.99 14.54; H111 -1.50 11.64 14.97; H114 -1.06 10.06 14.89; F118 0.84 12.95 14.66; F119 1.02 11.03 16.24; F121 2.66 11.24 14.52; F123 1.08 9.30 14.41; H124 1.02 9.57 13.43", "the path's end": "Si51 1.72 11.86 11.29; N69 0.77 10.92 12.38; Si79 0.80 11.43 15.31; Si81 -0.87 11.11 12.75; N104 -0.84 10.86 14.56; H111 -1.66 11.40 14.90; H114 -0.99 9.88 14.77; F118 0.28 12.95 14.93; F119 0.51 11.37 16.87; F121 2.34 11.92 15.10; F123 1.29 9.87 15.02; H124 1.25 10.20 12.91"}, "run_times": ["search for the lowest product with the learned potential PET-MAD and D3(BJ), 3 runs (120 to 124 atoms): 474 to 585 s each on 16 vCPUs (AMD EPYC, Intel Xeon).", "relaxations with the learned potential PET-MAD and D3(BJ) (122 atoms): 803 s on 8 vCPUs (AMD EPYC).", "search for the step's paths with the learned potential PET-MAD and D3(BJ) (124 atoms): 5,501 s on 16 vCPUs (Intel Xeon).", "starts for a second search with the learned potential PET-MAD and D3(BJ) (124 atoms): 348 s on 8 vCPUs (AMD EPYC).", "searches for saddles and their ends with a learned potential, and not DFT (124 atoms): 108 s on one shared H100.", "single points on a second search's paths with the learned potential PET-MAD and D3(BJ) (124 atoms): 110 s on 4 vCPUs (Intel Xeon).", "first guesses at the step's saddles with the learned potential PET-MAD and D3(BJ) (124 atoms): 458 s on 16 vCPUs (AMD EPYC).", "relaxations with a learned potential, and not DFT (119 atoms): 30 s on one shared H100.", "checks of the proposed structures with the learned potential PET-MAD and D3(BJ) (124 atoms): 61 s on 8 vCPUs (AMD EPYC).", "search for adsorbed complexes with the learned potential PET-MAD and D3(BJ), 2 runs (124 atoms): 510 to 715 s each on 16 vCPUs (AMD EPYC).", "single points of a molecule or a capped cluster in HSE06-D3(BJ), ωB97M-V, r²SCAN+rVV10, in a triple-zeta basis, in PySCF, 4 runs (2 to 19 atoms): 10 to 128 s each on 8 vCPUs (AMD EPYC, Intel Xeon).", "CCSD(T) of a molecule or a capped cluster in a triple-zeta basis, with MP2 in a quadruple-zeta one, in PySCF, 5 runs (19 to 21 atoms): 1,144 to 1,970 s each on 16 vCPUs (AMD EPYC, Intel Xeon).", "CCSD(T) of a molecule or a capped cluster in a triple-zeta basis, with MP2 in a quadruple-zeta one, in PySCF, 3 runs (2 to 16 atoms): 10 to 138 s each on 8 vCPUs (AMD EPYC, Intel Xeon).", "single points of a molecule or a capped cluster in HSE06-D3(BJ), ωB97M-V, r²SCAN+rVV10, in a triple-zeta basis, in PySCF, 4 runs (21 atoms): 115 to 174 s each on 16 vCPUs (AMD EPYC, Intel Xeon)."]}